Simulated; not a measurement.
{"formula": "Zr2TiInC", "space_group": "P4/mmm", "property": "magnetic ground state among collinear orders", "method": {"name": "r²SCAN", "program": "dft", "known_error": "On metals with no moment on V to Ni or in an f shell in our tests, it told rightly whether a magnet has a net moment or is an antiferromagnet in 4 of 7, gave moments to 7 of 18 that have no magnetic order, and made weak magnets' moments several times too large. Its competing phases and elements may have used any of our builds. Put on one zero, their energies agreed within 0.13 meV per atom in nine of ten, but about one magnetic run in fifty ended in another state."}, "notes": ["The moments are spins alone, and a site's is that within a sphere whose radius is about 0.4 of its atom's shortest bond.", "The polarisation is averaged over about 0.1 eV.", "r²SCAN can give a metal moments that are too large, or that the real one lacks, and can choose the wrong order."], "caution": "Some of these results are doubtful; see the notes after them.", "values": {"magnetic_order": "ferromagnetic", "kind_of_order_is_decided_in_this_method": false, "net_moment_μB_per_formula_unit": 0.96, "magnetisation_T": 0.12, "site_moments_μB": {"Zr": 0.05, "Ti": 0.46, "In": -0.03, "C": -0.03}, "spin_polarisation_at_fermi_level_percent": 0, "list_of_orders": [{"order": "parallel spins", "energy_meV_per_magnetic_atom": 0}, {"order": "spins opposed in none of the Ti–Ti pairs at 4.21 Å and all at 4.61 Å", "energy_meV_per_magnetic_atom": 4.6}, {"order": "spins opposed in none of the Ti–Ti pairs at 4.21 Å and half at 4.61 Å", "energy_meV_per_magnetic_atom": 9.6}, {"order": "spins opposed in half of the Ti–Ti pairs at 4.21 Å and all at 4.61 Å", "energy_meV_per_magnetic_atom": 13.9}, {"order": "spins opposed in all of the Ti–Ti pairs at 4.21 Å and all at 4.61 Å", "energy_meV_per_magnetic_atom": 34}]}, "structure": {"cell": {"a": 4.605, "c": 4.21}, "sites": [["Zr", "2e", 0, 0.5, 0.5], ["Ti", "1a", 0, 0, 0], ["In", "1c", 0.5, 0.5, 0], ["C", "1b", 0, 0, 0.5]], "relaxed_in": "r²SCAN", "starting_structure": "a calculated one from the Alexandria database"}, "ground_state": {"method": "r²SCAN", "program": "dft", "energy_above_hull_meV_per_atom": 23}, "notes_on_the_results": {"notes": ["By their coarse meshes of k-points, the list's energies can be several meV off.", "The magnetic order is undecided, since the lowest states are too close to rank with confidence. One of them has opposed spins and no net moment, and the values are for another.", "This is the lowest state found from eight collinear starts. The list's distances and energies, per Ti, are from rougher runs with fewer k-points, on the structure relaxed from parallel spins. With the two compared states relaxed and with the full k-points, the best other state lies 3.7 meV per Ti higher. The list leaves out further states, from +40 up."]}}